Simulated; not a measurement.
{"formula": "LiN3O4·2H2O", "space_group": "C2/c", "property": "spin–orbit splittings at the band edges", "method": {"name": "r²SCAN with spin–orbit coupling", "program": "dft", "known_error": "In our tests on 11 semiconductors with no atom heavier than tellurium, r²SCAN's split-off energies were typically 5% under the measured ones (in Carrier and Wei, arXiv:cond-mat/0403409), while its gaps are usually too narrow, and its spin splittings have had only one test against measurement (Sakano et al., arXiv:1205.3005)."}, "notes": ["The bands, and so the gap, were made self-consistent with spin–orbit coupling, with no atom moved.", "The crystal has an inversion, which with time reversal keeps every level twofold, so no band's spins are split.", "Coordinates of k are in the reciprocal axes of the conventional cell.", "The remaining notes are on the crystal's structure and ground state.", "The gap in r²SCAN+rVV10 is typically 20 to 30% too narrow, by our tests."], "values": {"r²SCAN_gap_without_the_coupling_eV": 3.63, "r²SCAN_gap_with_the_coupling_eV": 3.63, "valence_top_at": "near k = (0.29, 0.04, −0.12)", "conduction_bottom_at": "zone-boundary point k = (1, 0, 0)", "valence_spin_splitting_meV": 0, "valence_spin_splitting_coefficient_α_eV_Å": 0, "conduction_spin_splitting_meV": 0, "conduction_spin_splitting_coefficient_α_eV_Å": 0}, "structure": {"cell": {"a": 12.435, "b": 7.613, "c": 6.027, "beta": 115.38}, "sites": [["Li", "4e", 0, 0.0711, 0.25], ["N", "4e", 0, 0.5329, 0.25], ["N", "8f", 0.0975, 0.44, 0.2683], ["H", "8f", 0.1163, 0.2119, 0.7306], ["H", "8f", 0.1815, 0.0505, 0.695], ["O", "8f", 0.1031, 0.0916, 0.6717], ["O", "8f", 0.106, 0.2808, 0.2553], ["O", "8f", 0.1805, 0.4578, 0.7941]], "relaxed_in": "r²SCAN+rVV10", "starting_structure": "a measured one from the Crystallography Open Database"}, "ground_state": {"method": "r²SCAN+rVV10", "program": "dft", "energy_above_hull_meV_per_atom": 154, "magnetic_order": "none"}, "notes_on_the_results": {"notes": ["Without the coupling, neither edge is a threefold level that lies clear of the other bands, so no split-off energy is given.", "The remaining notes are on the crystal's structure and ground state.", "Its volume ends 7% smaller than in the measured structure from which it began. The calculation leaves out thermal and zero-point expansion."]}, "run_times": {"this_property": ["r²SCAN single point, 2 runs (28 atoms): 5 s (32 k-points) and 19 s (150 k-points) on 4 vCPUs (Intel Xeon).", "r²SCAN single point with band energies, 2 runs (28 atoms, 32 k-points): 17 s (bands at 36 k-points) and 27 s (bands at 88 k-points) on 4 vCPUs (Intel Xeon 6975P-C).", "r²SCAN+SOC single point with band energies (28 atoms, 32 k-points, with a search for the band edges over many further k-points): 11 s on 16 vCPUs (AMD EPYC).", "Together these used 7.5 vCPU-minutes."]}}